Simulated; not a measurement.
{"formula": "Sn2(PO4)Cl", "space_group": "Ama2", "property": "second-order optical susceptibility", "method": {"name": "r²SCAN perturbation theory to third order, for the electrons at low frequency with the ions held", "program": "The DFT code, with our own scripts for the figures over directions", "known_error": "In our tests on 17 crystals with gaps over 1.5 eV in r²SCAN, a main entry was typically 15% from the one measured with infrared light and at worst 3 times it, in NaNO₂, and small entries were far rougher."}, "notes": ["The response has local fields but no excitons, and keeps r²SCAN's own gap, which is about 3.0 eV on its k-mesh, though a mesh can miss the band edges.", "d is half of χ⁽²⁾, in Voigt's notation with x, y and z along a, b and c. Symmetry, and Kleinman's at low frequency, gives the entries that aren't listed, and all change sign in the inverted crystal.", "A powder's d is Kurtz and Perry's root mean square over orientations, which ignores phase matching. The largest d is a size, without its sign.", "Miller's ratio is the powder's d over the cube of the mean linear susceptibility.", "Where a cation has a lone pair, as Pb, Bi and Sn can, r²SCAN can greatly overstate the polar distortion, as it did in PbTiO₃ and Sn₂P₂S₆.", "The values leave out spin–orbit coupling.", "The remaining notes are on the crystal's structure and ground state.", "The gap in r²SCAN is typically 20 to 30% too narrow, by our tests."], "values": {"powder_d_pm_per_V": 1.14, "largest_d_with_pump_and_harmonic_polarised_alike_pm_per_V": 1.65, "light_polarised_for_that_d": "at θ = 38° from z and φ = 0° from x", "d_pm_per_V": {"d33": -1.46, "d31": -1.04, "d32": -0.52}, "refractive_indices_for_light_polarised": {"along a": 1.989, "along b": 2.09, "along c": 1.992}, "miller_ratio_pm_per_V": 0.038}, "structure": {"cell": {"a": 13.34, "b": 8.904, "c": 4.81}, "sites": [["Sn", "8c", 0.111, 0.1964, 0], ["P", "4b", 0.25, 0.3658, 0.4838], ["O", "4b", 0.25, 0.0404, 0.977], ["O", "4b", 0.25, 0.3133, 0.1748], ["O", "8c", 0.1546, 0.3076, 0.6228], ["Cl", "4a", 0, 0, 0.5882]], "relaxed_in": "r²SCAN", "starting_structure": "a calculated one from the Materials Project"}, "ground_state": {"method": "r²SCAN", "program": "dft", "energy_above_hull_meV_per_atom": 0, "magnetic_order": "none"}, "run_times": {"this_property": ["r²SCAN DFPT Raman tensors and χ⁽²⁾ with their ground state (16 atoms, 12 k-points, 72-point k-mesh for the density and further k-points of its own for the field's response): 79 s on 16 vCPUs (AMD EPYC)."]}}